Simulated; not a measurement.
{"formula": "Y2CuGa", "space_group": "P4/mmm", "property": "plasma frequency and Fermi velocity", "method": {"name": "r²SCAN", "program": "The DFT code and BoltzTraP2 26.3.1", "known_error": "In our tests on 28 metals, its plasma frequencies missed the measured ones by 13% in the median and were mostly too high, most of all in the magnets Fe and FeSn, at 1.7 and 2.6 times the measured."}, "notes": ["BoltzTraP2 interpolated the bands from 532 irreducible k-points. The sums over the Fermi surface are at 300 K, without spin–orbit coupling. The plasma frequency is Drude's, unscreened. All electrons are taken to have one mean free path λ, which isn't calculated. Correlations that make electrons heavier are left out."], "structure": {"cell": {"a": 4.983, "c": 3.539}, "sites": [["Y", "2e", 0, 0.5, 0.5], ["Cu", "1a", 0, 0, 0], ["Ga", "1c", 0.5, 0.5, 0]], "relaxed_in": "r²SCAN", "starting_structure": "a calculated one from the Alexandria database"}, "values": {"plasma_frequency_eV": 4.2, "rms_fermi_velocity_1e5_m_per_s": 4.62, "resistivity_times_mean_free_path_1e-16_ohm_m2": 13.6, "lowest_plasma_frequency_eV": 4.14, "highest_plasma_frequency_eV": 4.31, "resistivity_times_mean_free_path_along_best_axis_1e-16_ohm_m2": 13.1, "resistivity_times_mean_free_path_along_worst_axis_1e-16_ohm_m2": 13.9}, "ground_state": {"method": "r²SCAN", "program": "dft", "energy_above_hull_meV_per_atom": 67, "magnetic_order": "none"}, "notes_on_the_results": {"notes": ["The plasma frequency is 4.14 eV in the ab plane and 4.31 along c, with a root mean square of 4.20. On their own k-mesh, these sums have 0.69 states per eV and atom at the Fermi level.", "The resistivity times λ is 13.9 × 10⁻¹⁶ Ω m² in the ab plane and 13.1 along c, with a harmonic mean of 13.6.", "The remaining notes are on the crystal's structure and ground state.", "Another structure of this formula, one built by analogy with a form of Pm₂CuGa, in space group Fm-3m, lies 24 meV per atom below the crystal."]}, "run_times": {"this_property": ["r²SCAN single point with band energies, 5 runs (4 atoms, 504 k-points): from 8 s (bands at 96 k-points) to 15 s (bands at 532 k-points) on 4 vCPUs (Intel Xeon), summing to 56 s.", "BoltzTraP2, band interpolation and Boltzmann transport, 3 runs (4 atoms): from 3 s (5 bands, 96 irreducible k-points) to 6 s (5 bands, 532 irreducible k-points) on 4 vCPUs (AMD EPYC), summing to 12 s.", "Together these used 4.5 vCPU-minutes."]}}